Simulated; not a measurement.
{"step": "SiHCl2* → SiHCl* + Cl*", "face": "MnP-type RhSi(011)", "about": "Part of a network of reactions for the thermal atomic layer deposition of RhSi on itself. The slab was cut from the crystal at rev-vdW-DF2's lattice (a = 5.570, b = 3.107, c = 6.393 Å), and is 7.0 Å thick, with its lowest 50% of atoms held and Si outermost. In rev-vdW-DF2 it had the lowest surface energy of 38 endings of 9 low-index faces that aren't polar, each in its smallest cell, at chemical potentials midway between those of the film's equilibria with its two neighbouring solids. In rev-vdW-DF2's tests of this slab with Cl, CO and an adatom, a finer k-mesh than the energies' moved an energy of adsorption by up to 0.02 eV (1.2%), and more held layers by 0.05 eV (3.8%), where the percentages are of those energies' mean size. The film is taken to be this form of the crystal, though it may grow in another, or be amorphous.", "method": "Plane-wave PAW DFT in our DFT code. rev-vdW-DF2 made the structures and vibrations, from starts that learned potentials proposed, and r²SCAN+rVV10, optB88-vdW and RPBE are single points on those structures. optB88-vdW is close kin to rev-vdW-DF2, so their agreement shows little, and RPBE has no dispersion, so it binds large fragments too weakly. A star marks what is adsorbed. Each fragment is alone in its cell on a clean face, where a film that grows is crowded and rough. Energies are electronic, with no zero-point energy unless they say so. The slab is Rh48Si48, with its lowest 48 atoms held, in a cell of 1.58 nm² by 22.5 Å, with a dipole correction. Its k-mesh is 2×2 shifted for structures and 2×2 shifted for energies, which are extrapolated from a Gaussian smearing of 0.2 eV. Each energy had a search for lower electronic states. rev-vdW-DF2's also tested for a magnet, and the other methods have spin only where it found one. Wavenumbers are with the slab held still, so by the reduced mass the stretch of a bond to one of its atoms is too low, by up to about half where that atom is much the lighter. Reactants and products are each at their lowest found, and apart, from runs that aren't among those timed here. Atoms count as bonded within 1.22 times the sum of their covalent radii plus 0.1 Å, and hollows of different stacking aren't told apart.", "search": "The learned potential PET-MAD began 18 scans and 40 guesses with the bonds half made, and refined the lowest, which it also tried at 24 other places. Another learned potential climbed from 32 copies of the lowest tops. DFT tried 3 of the lowest paths, and a lower one may exist. Moves between sites and conformers are taken to be faster than the step. One calculator jumped between all these structures, which is the likely cause of any warning on its trajectory's energy.", "known_errors": ["Against 15 barriers of small molecules on Ru, Rh, Ir and NiAl, derived from measurements (three are those of functionals that match molecular beams, one of them RPBE), the mean absolute error was 0.41 eV (46% of the mean size) in rev-vdW-DF2, 0.50 (55%) in r²SCAN+rVV10, 0.35 (39%) in optB88-vdW and 0.16 (18%) in RPBE. On average rev-vdW-DF2 put the 7 from the gas 0.56 eV (77%) too low, the 5 splittings on the surface 0.29 eV (31%) too low and the 3 recombinations 0.28 eV (22%) too high. In rev-vdW-DF2, 29 differences between them of over 0.2 eV (0.87 on average) were 58% off, and 86% had the right sign. So rev-vdW-DF2 missed our pass mark (0.2 eV and 25%, with differences under 50% off and 85% right in sign). RPBE met it. Trends between faces are barely tested. No measured case had a halogen, a precursor or a large ligand, or was on Mo or a silicide.", "A random 162 steps were searched again on PET-MAD alone, about three times as hard and from another seed. In rev-vdW-DF2 its top was over 0.1 eV lower (about 14% of a typical barrier) in 24, and that much higher in 11. Only 10 of the lower ones were converged saddles that lead to the products, and those were at most 0.5 eV lower.", "As a test of the program alone, VASP made r²SCAN+rVV10 single points on the same structures for 1099 steps of smaller fragments without spin. Its barriers differed from our DFT code's by a mean 0.004 eV (0.6% of their mean size), and by at most 0.03."], "outcome": "The top is a saddle that was converged on DFT's forces, with a negative curvature along its mode. DFT relaxations from its two sides gave the structures before and after it. Those could stop at 0.05 eV/Å, so either may be a shelf and no true minimum.", "top_above_the_reactants_eV": {"rev-vdW-DF2": 0.05, "r²SCAN+rVV10": 0.06, "optB88-vdW": 0.03, "RPBE": 0.06, "range": "0.03 eV, of values near zero (0.03 eV without RPBE)"}, "reaction_energy_eV": {"rev-vdW-DF2": -0.26, "r²SCAN+rVV10": -0.27, "optB88-vdW": -0.31, "RPBE": -0.35, "range": "0.09 eV, 30% of their mean size (0.05 eV without RPBE)", "signs": "agree"}, "rates": {"about": "By transition-state theory, at kT/h over the highest in free energy of the top and the two sides, with no tunnelling, diffusion or count of equivalent paths. Where two fragments meet, a constant is per site, and is to be multiplied by both coverages. The adsorbate's atoms vibrate harmonically on a rigid slab, with imaginary modes and those under 50 cm⁻¹ raised to that, which understates the entropy of what is loosely bound.", "°C": [200, 300, 400], "forward": {"rev-vdW-DF2_zero_point_change_to_the_top_eV": -0.01, "rev-vdW-DF2_prefactor_over_the_top_at_300_°C_per_s": "5.2e+12", "log10_rate_constant_per_s": {"rev-vdW-DF2": [12.2, 12.3, 12.4], "r²SCAN+rVV10": [12.1, 12.3, 12.4], "optB88-vdW": [12.5, 12.5, 12.6], "RPBE": [12.1, 12.2, 12.3], "range": [0.4, 0.3, 0.3], "range_without_RPBE": [0.4, 0.2, 0.2]}}, "backward": {"rev-vdW-DF2_zero_point_change_to_the_top_eV": -0.01, "rev-vdW-DF2_prefactor_over_the_top_at_300_°C_per_s": "2.0e+12", "log10_rate_constant_per_s": {"rev-vdW-DF2": [9.1, 9.7, 10.1], "r²SCAN+rVV10": [9.0, 9.6, 10.0], "optB88-vdW": [8.8, 9.4, 9.9], "RPBE": [8.0, 8.8, 9.3], "range": [1.1, 0.9, 0.8], "range_without_RPBE": [0.3, 0.3, 0.2]}}}, "in_rev-vdW-DF2": {"apart": {"SiHCl2*": "Cl to 1 Si; Si to 2 Rh; H to 1 Rh", "Cl*": "Cl to 1 Si", "SiHCl*": "Si to 2 Rh"}, "along_the_path": {"before": {"eV_against_the_top_on_the_structures_mesh": -0.05, "parting_Cl1–Si2_Å": 2.21, "bonded": "Cl to 1 Si; Si to 2 Rh; H to 1 Rh"}, "top": {"eV_against_the_top_on_the_structures_mesh": 0.0, "parting_Cl1–Si2_Å": 2.4, "bonded": "Cl to 1 Si; Si to 2 Rh"}, "after": {"eV_against_the_top_on_the_structures_mesh": -0.26, "parting_Cl1–Si2_Å": 3.48, "bonded": "Cl to 1 Si; Si to 2 Rh"}}, "at_the_top": {"bonds_to_the_slab_Å": {"Cl1–Si(s)": [2.3], "Si2–Rh(s)": [2.31, 2.53]}, "own_bonds_Å": {"Cl1–Si2": 2.4, "Si2–H3": 1.51, "Si2–Cl4": 2.08}, "bader_charge_e": -0.1, "bader_charges_e": {"Cl1": -0.69, "Si2": 1.92, "H3": -0.59, "Cl4": -0.74}, "work_function_eV": {"clean": 4.84, "with_it": 4.89}, "d_band_centre_of_the_bonded_atoms_when_clean_eV": -2.06, "largest_move_of_a_slab_atom_Å": 0.15, "wavenumbers_cm-1": "28i 58 61 92 141 173 229 284 512 602 701 2042", "structure_Å": "Cl1 0.00 0.00 2.35; Si2 2.14 0.50 1.39; H3 2.63 -0.81 1.96; Cl4 2.88 1.92 2.71; Si(s) -0.58 0.06 0.13; Rh(s) 1.42 1.22 -0.69; Rh(s) 3.45 -0.69 -0.43"}}, "run_times": ["a search for a fragment's poses with the learned potential PET-MAD (100 atoms): 365 s on 16 vCPUs (Intel Xeon).", "a search for a step's saddles with the learned potential PET-MAD (100 atoms): 803 s on 16 vCPUs (AMD EPYC).", "rev-vdW-DF2 search for a saddle and its ends in our DFT code, with the learned potential PET-MAD choosing the steps (100 atoms): 1,065 s on 16 vCPUs (AMD EPYC).", "rev-vdW-DF2 relaxation of a slab in our DFT code (96 atoms): 34 s on 16 vCPUs (AMD EPYC).", "rev-vdW-DF2 single point on a slab in our DFT code, with a search for lower electronic states, 3 runs (96 to 100 atoms): 20 to 224 s each on 16 vCPUs (AMD EPYC).", "r²SCAN+rVV10 single point on a slab in our DFT code, with a search for lower electronic states, 2 runs (96 to 100 atoms): 98 to 105 s each on 16 vCPUs (AMD EPYC).", "optB88-vdW single point on a slab in our DFT code, with a search for lower electronic states, 2 runs (96 to 100 atoms): 34 to 51 s each on 16 vCPUs (AMD EPYC).", "RPBE single point on a slab in our DFT code, with a search for lower electronic states, 2 runs (96 to 100 atoms): 19 s each on 16 vCPUs (AMD EPYC).", "searches for saddles and their ends with a learned potential, and not DFT (100 atoms): 10 s on one shared H100.", "rev-vdW-DF2 force constants of an adsorbate by finite differences in our DFT code (100 atoms): 370 s on 16 vCPUs (AMD EPYC)."]}